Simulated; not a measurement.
{"formula": "FrSrSb", "space_group": "P4/nmm", "property": "electric field gradients and quadrupole couplings", "method": {"name": "r²SCAN+rVV10", "program": "dft", "known_error": "In our tests on 74 crystals, 83 quadrupole couplings of various elements lay typically 10% from the measured ones, and within 25% four times in five, though small ones can be far off."}, "notes": ["The gradients are for atoms at rest. Vzz is the tensor's principal value of largest size. A coupling is the size of eQVzz/h, for the isotope's tabulated quadrupole moment Q (Stone, IAEA, INDC(NDS)-0833, 2021).", "Spin–orbit coupling is left out, which can move the gradients at and beside Sb. In our tests it moved some heavy elements' by next to nothing, and Bi's in Bi₂Se₃ by over half.", "We haven't compared a gradient at Fr with measurement, so the known error doesn't cover it.", "The remaining notes are on the crystal's structure and ground state.", "Nearly all the compounds of Fr from which the hull is built are copies of like elements' compounds, so a missing competing phase is likelier than usual.", "The gap in r²SCAN+rVV10 is typically 20 to 30% too narrow, by our tests."], "structure": {"origin_choice": 2, "cell": {"a": 5.688, "c": 8.901}, "sites": [["Fr", "2c", 0.25, 0.25, 0.3705], ["Sr", "2a", 0.75, 0.25, 0], ["Sb", "2c", 0.25, 0.25, 0.8077]], "relaxed_in": "r²SCAN+rVV10", "starting_structure": "a guess, made by putting other elements into another crystal's structure, with its cell estimated from like compounds, by learned potentials and a fit to DFT's volumes"}, "values": {"sites": {"Fr": {"Vzz_1e21_V_per_m2": -1.6, "asymmetry": 0.0}, "Sr": {"Vzz_1e21_V_per_m2": 3.41, "asymmetry": 0.0, "isotope": "87Sr", "quadrupole_coupling_size_MHz": 25.1, "highest_NQR_line_MHz": 4.19}, "Sb": {"Vzz_1e21_V_per_m2": 3.99, "asymmetry": 0.0, "Vzz_axis": "along c", "isotope": "121Sb", "quadrupole_coupling_size_MHz": 52.4, "highest_NQR_line_MHz": 15.7}}}, "ground_state": {"method": "r²SCAN+rVV10", "program": "dft", "energy_above_hull_meV_per_atom": 0, "magnetic_order": "none"}, "notes_on_the_results": {"notes": ["By Löwdin's projections, Sb's p orbital along the axis of Vzz holds 1.42 electrons, and the two across it 1.44 each on average. These counts move charge from anions to cations, so they compare only between sites with like neighbours, and to about 0.03 electron. In our tests an imbalance of under 0.2 electron followed the gradient poorly."]}, "run_times": {"this_property": ["r²SCAN+rVV10 single point with electric field gradients (6 atoms, 150 k-points): 24 s on 4 vCPUs (Intel Xeon).", "r²SCAN+rVV10 single point (6 atoms, 150 k-points): 32 s on 4 vCPUs (AMD EPYC).", "Together these used 3.7 vCPU-minutes."]}}